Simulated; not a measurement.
{"formula": "Ca6As2PI3", "space_group": "C2/m", "property": "spin–orbit splittings at the band edges", "method": {"name": "r²SCAN with spin–orbit coupling", "program": "dft", "known_error": "In our tests on 11 semiconductors with no atom heavier than tellurium, r²SCAN's split-off energies were typically 5% under the measured ones (in Carrier and Wei, arXiv:cond-mat/0403409), while its gaps are usually too narrow, and its spin splittings have had only one test against measurement (Sakano et al., arXiv:1205.3005)."}, "notes": ["The bands, and so the gap, were made self-consistent with spin–orbit coupling, with no atom moved.", "The crystal has an inversion, which with time reversal keeps every level twofold, so no band's spins are split.", "Coordinates of k are in the reciprocal axes of the conventional cell.", "The remaining notes are on the crystal's structure and ground state.", "The gap in r²SCAN+rVV10 is typically 20 to 30% too narrow, by our tests."], "structure": {"cell": {"a": 7.509, "b": 13.003, "c": 7.792, "beta": 108.72}, "sites": [["Ca", "4i", 0.2639, 0, 0.8063], ["Ca", "8j", 0.2287, 0.1642, 0.1935], ["As", "4g", 0, 0.3333, 0], ["P", "2a", 0, 0, 0], ["I", "2d", 0, 0.5, 0.5], ["I", "4h", 0, 0.1668, 0.5]], "relaxed_in": "r²SCAN+rVV10", "starting_structure": "a calculated one from the Alexandria database"}, "values": {"r²SCAN_gap_without_the_coupling_eV": 1.85, "r²SCAN_gap_with_the_coupling_eV": 1.78, "valence_top_at": "Γ", "conduction_bottom_at": "zone-boundary point k = (0.5, 0.5, −0.5)", "valence_spin_splitting_meV": 0, "valence_spin_splitting_coefficient_α_eV_Å": 0, "conduction_spin_splitting_meV": 0, "conduction_spin_splitting_coefficient_α_eV_Å": 0}, "ground_state": {"method": "r²SCAN+rVV10", "program": "dft", "energy_above_hull_meV_per_atom": 0, "magnetic_order": "none"}, "notes_on_the_results": {"notes": ["Without the coupling, neither edge is a threefold level that lies clear of the other bands, so no split-off energy is given."]}, "run_times": {"this_property": ["r²SCAN single point, 2 runs (12 atoms): 14 s (3×3×3 k-mesh) and 43 s (5×5×5 k-mesh) on 4 vCPUs (Intel Xeon).", "r²SCAN single point with band energies, 2 runs (12 atoms, 3×3×3 k-mesh): 14 s (bands at 47 k-points) and 16 s (bands at 69 k-points) on 16 vCPUs (Intel Xeon).", "r²SCAN single point with band energies (12 atoms, 3×3×3 k-mesh, bands at 26 k-points): 29 s on 4 vCPUs (Intel Xeon).", "r²SCAN+SOC single point with band energies (12 atoms, 3×3×3 k-mesh, with a search for the band edges over many further k-points): 23 s on 16 vCPUs (Intel Xeon).", "Together these used 20 vCPU-minutes."]}}